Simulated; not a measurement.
{"formula": "K3Na(SeO3)2", "space_group": "P-3m1", "property": "band gap", "method": {"name": "HSE06, without phonons or spin–orbit coupling, but for the values that name the coupling", "program": "dft", "known_error": "In our tests on crystals other than halides to which it gave 4 to 6 eV, HSE06 missed 14 measured band gaps by 0.4 eV on average, nearly always too narrow, and 28 edges of absorption by as much, either way."}, "notes": ["HSE06's band edges were sought on its k-mesh, at points where the ground state's bands lie at or near their edges, and where its own levels pointed to a narrower gap. So a place that symmetry doesn't fix is usually taken from those bands, and is only rough.", "Coordinates of k are in the reciprocal axes of the conventional cell."], "values": {"band_gap_eV": 5.55, "gap_type": "indirect", "valence_top_at": "A", "conduction_bottom_at": "K", "least_direct_gap_eV": 5.75, "least_direct_gap_at": "near k = (0.31, 0.31, 0)", "band_gap_with_spin_orbit_eV": 5.55}, "structure": {"cell": {"a": 5.906, "c": 6.942}, "sites": [["K", "1a", 0, 0, 0], ["K", "2d", "1/3", "2/3", 0.3528], ["Na", "1b", 0, 0, 0.5], ["Se", "2d", "1/3", "2/3", 0.8187], ["O", "6i", 0.1837, 0.8163, 0.7146]], "relaxed_in": "r²SCAN", "starting_structure": "a calculated one from the Alexandria database"}, "ground_state": {"method": "r²SCAN", "program": "dft", "energy_above_hull_meV_per_atom": 1, "band_gap_eV": 4.6, "magnetic_order": "none"}, "notes_on_the_results": {"notes": ["Spin–orbit coupling doesn't change the gap in r²SCAN on this structure, and so is taken not to change HSE06's."]}, "run_times": {"this_property": ["HSE06 single point with band energies (12 atoms, 36 k-points, bands at 5 k-points): 31 s on 16 vCPUs (Intel Xeon).", "r²SCAN+SOC single point with band energies (12 atoms, 4×4×4 k-mesh, with a search for the band edges over many further k-points): 9 s on 16 vCPUs (Intel Xeon).", "Together these used 11 vCPU-minutes.", "Of these, the runs added for a study of the band edges with spin–orbit coupling (methods run: r²SCAN+SOC) used 2.4 vCPU-minutes.", "A calculation may also rest on runs that weren't added for it."]}}